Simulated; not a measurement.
{"material": "amorphous SiO₂/largely crystalline HfO₂ with an oxide layer of 50% P and 50% Yb, at 3.6×10¹⁴ cations/cm²", "family": "thinner and thicker dipole layers between amorphous silica and largely crystalline hafnia", "design": {"dopant": "P", "codopant": "Yb", "share": 50, "cations": 4}, "added_cations_1e14_per_cm2": {"P": 1.81, "Yb": 1.81}, "method": "Learned potentials made this structure. NEP89 quenched the two films, and PET-MAD relaxed them, and then, with every mass set to 25 u, melted the middle of the stack at 5000 K, held it at 3200 K for 4.5 ps, cooled it to 1400 K in 9 ps and then to 100 K, and relaxed it. r²SCAN in VASP at 420 eV (PAW, Γ point, dipole correction) then relaxed it for up to 12 steps, towards 0.12 eV/Å. Atoms tagged 0 stayed where the potentials put them, and those tagged 2 moved as one body. A threshold shift is the vacuum step of a blank, which is the same stack with a layer of HfO₂, less this stack's. The learned potential is poor for open 4f shells, so it melted Lu in place of Yb, and only the DFT relaxation tells the two apart. There Yb is trivalent, with its 4f electrons held in the core, so their levels are left out of the gap. In trials with P alone, at eight cations a cell, no chain of bonds joined the silica to the hafnia in 3 of 16 cells. The shift of such a cell is that of two separate faces with the oxide between them, and not of a bonded gate stack. Our DFT code has no PAW file of Eu, Gd or Yb with 4f in the core, so VASP calculated these cells. The undoped ones are our DFT code's. The blank's layer has as many cations as this one. What HSE06 adds to the blank is taken from a blank with eight. No cell was tested for whether bonds still join the silica to the hafnia.", "check_against_measurements": "At this dose the method failed its check. With La, Al and Y, mean shifts from the blank were 0.165 V off, where predicting no shift gives 0.166, though the three came out in the measured order. From the stack with no layer, which wasn't the check's zero, they were 0.05 V off. The measured values were interpolated or scaled from other doses, and the other elements and quantities are unchecked at this one. No measured shift was compared for P. No measured shift was compared for Yb.", "limits": "There is no silicon channel, gate metal or fixed charge, and the layer was put at the interface by hand. The potentials have no explicit long-range electrostatics. PET-MAD's energies favour large dipoles more than r²SCAN's do, so it probably exaggerates differences between layers. The slab's free faces can set its gap. The melt's height is fixed by an assumed volume for each oxide, which the added thickness mostly repeats.", "note": "This is one small glass. Its step scatters from glass to glass by 0.6 to 1.2 V, depending on the layer, so only the mean of many is a prediction. A state's shares are of its weight inside VASP's PAW spheres, and another division would give other shares.", "zero_of_the_shifts": "The blank only adds HfO₂ to HfO₂, which should shift nothing, yet its vacuum step lies 0.21 ± 0.05 V from that of the stack with no layer, for an unknown cause. So the zero of these shifts is unsure by about that much, and those from the blank were mostly more negative than the measured ones. This layer's mean shift is negative from the blank and positive from the stack with no layer, so the calculation doesn't show which way it moves a threshold.", "threshold_shift_of_all_cells_V": {"mean": -0.205, "standard_error": 0.078, "cells": 126, "mean_from_the_stack_with_no_layer": 0.014}, "r2SCAN": {"vacuum_step_hafnia_less_silica_eV": -2.329, "slab_gap_eV": 4.205, "highest_filled_state_shares": {"O": 0.93, "Si": 0.01, "Hf": 0.01, "Yb": 0.05, "P": 0.0}, "lowest_empty_state_shares": {"O": 0.13, "Si": 0.0, "Hf": 0.86, "Yb": 0.0, "P": 0.0}, "threshold_shift_V": 0.623, "largest_force_left_eV_per_angstrom": 0.482, "dopants": {"P": {"effective_coordination_number": 3.96, "oxygen_bond_angstrom": 1.538, "share_of_its_oxygens_on_Si": 0.12, "share_of_its_oxygens_on_Hf": 0.75}, "Yb": {"effective_coordination_number": 5.0, "oxygen_bond_angstrom": 2.191, "share_of_its_oxygens_on_Si": 0.27, "share_of_its_oxygens_on_Hf": 0.73}}, "Si_O_Si_bridges": 44, "oxygens_on_one_Si": 8, "O_O_bonds": 0}, "structure_from_the_learned_potentials": {"cell_angstrom": [10.5, 10.5, 28.0], "elements": "O O O O O Si Si O Si Si Si Si O O O O O O Si O O O Si O Si Si O Si Si O O O O O O Si O O O O Si O O O O Si Si Si O O O Si Si Si O O O O O O O Si O O O Si O O Si Si O O Hf Hf O Hf Hf O Hf O O O O O Hf O O O O Hf O O Hf Hf Hf Hf Hf O Hf O O Hf Hf O O O O O O O O Hf O O Hf O Hf O O O O O Hf O O Hf O O O O O Hf O O O O Hf O Hf O O O Hf O Yb Yb O O O O O P O O P O", "tags": "111000101010110100111100010011000101110011101011010100111101110001110000212121122211121111122121111122212111222222222221211111122122211121121222111111111111", "positions_angstrom": [[7.615, 0.675, 9.919], [1.338, 7.814, 9.646], [9.863, 8.87, 12.69], [3.056, 2.138, 5.204], [9.836, 2.84, 7.497], [6.588, 8.017, 8.454], [9.325, 8.027, 11.399], [6.633, 6.939, 7.249], [2.832, 8.237, 9.253], [5.746, 5.693, 6.761], [5.772, 3.694, 11.166], [9.728, 3.36, 5.942], [0.18, 0.856, 12.121], [3.75, 1.537, 13.118], [7.892, 8.933, 8.299], [2.645, 0.454, 11.088], [4.562, 0.267, 6.371], [6.863, 2.815, 7.437], [6.56, 6.678, 11.306], [1.772, 2.902, 11.447], [6.689, 2.553, 11.928], [6.371, 7.253, 9.819], [1.737, 2.535, 6.038], [1.404, 1.349, 7.114], [3.181, 6.99, 6.617], [0.85, 6.285, 9.936], [0.522, 5.616, 8.446], [4.098, 9.515, 7.238], [9.558, 10.482, 12.96], [3.993, 9.411, 12.861], [2.936, 9.624, 8.39], [5.341, 8.984, 8.127], [10.031, 4.957, 6.068], [9.6, 0.284, 14.527], [1.696, 6.51, 6.216], [1.298, 1.403, 11.077], [3.672, 8.229, 10.611], [2.79, 7.146, 13.041], [3.284, 7.019, 8.252], [5.412, 4.876, 8.123], [3.964, 0.34, 12.072], [0.615, 1.521, 9.604], [6.645, 5.054, 11.221], [1.871, 3.975, 6.806], [4.227, 4.082, 11.496], [6.883, 3.196, 5.842], [4.544, 9.078, 15.451], [2.619, 4.236, 11.797], [3.531, 8.483, 6.115], [2.648, 4.318, 13.444], [0.426, 2.668, 5.082], [3.898, 7.917, 12.184], [5.512, 3.273, 8.237], [0.095, 1.511, 8.069], [10.068, 6.652, 10.881], [7.878, 7.43, 11.851], [1.913, 5.388, 10.838], [3.523, 6.507, 18.052], [6.562, 4.777, 5.712], [5.432, 0.384, 11.353], [9.363, 9.216, 10.27], [8.598, 10.106, 9.143], [9.449, 0.382, 7.972], [4.343, 6.039, 6.037], [8.344, 2.953, 5.234], [6.95, 0.99, 11.398], [5.613, 2.893, 9.762], [5.283, 7.072, 12.197], [0.892, 5.282, 6.908], [4.426, 1.811, 5.995], [4.299, 2.592, 7.418], [5.72, 2.302, 5.147], [7.394, 1.826, 22.488], [0.436, 2.782, 18.836], [2.141, 0.683, 22.908], [0.329, 8.71, 18.741], [3.893, 1.833, 22.488], [5.175, 0.04, 15.335], [3.474, 2.805, 14.517], [2.138, 5.936, 22.916], [0.39, 3.086, 20.909], [9.141, 8.376, 22.857], [5.6, 4.153, 19.333], [2.248, 1.661, 15.61], [4.061, 2.464, 18.784], [5.646, 0.683, 22.911], [4.001, 3.669, 17.304], [5.85, 6.941, 19.068], [1.566, 4.476, 19.214], [7.521, 3.02, 18.726], [7.606, 9.472, 17.154], [0.388, 5.612, 21.101], [3.888, 7.086, 22.485], [2.308, 0.221, 16.852], [9.141, 9.744, 21.379], [5.119, 5.391, 17.773], [7.475, 8.196, 18.789], [6.012, 1.696, 18.74], [7.14, 3.463, 15.356], [9.077, 9.606, 19.317], [9.138, 5.934, 22.918], [0.39, 1.829, 22.488], [5.642, 9.748, 21.382], [9.183, 1.875, 18.283], [5.64, 5.939, 22.915], [2.279, 9.291, 19.139], [4.381, 5.83, 15.521], [9.236, 7.135, 18.922], [7.393, 0.361, 21.09], [5.64, 3.125, 22.862], [9.142, 3.121, 22.871], [2.14, 9.75, 21.379], [2.138, 8.378, 22.851], [0.39, 8.338, 20.898], [7.391, 7.084, 22.488], [0.39, 0.365, 21.093], [9.14, 4.494, 21.396], [7.4, 3.084, 20.909], [5.637, 8.379, 22.857], [5.426, 7.893, 14.655], [3.892, 8.338, 20.899], [0.738, 5.311, 14.991], [0.004, 5.697, 18.342], [1.009, 7.222, 17.62], [2.014, 1.687, 18.55], [5.97, 0.207, 17.264], [4.882, 8.817, 17.046], [7.396, 8.333, 20.901], [3.89, 5.611, 21.102], [4.035, 0.688, 17.74], [3.894, 0.364, 21.095], [5.641, 4.499, 21.393], [2.143, 3.124, 22.863], [8.026, 0.359, 12.437], [9.192, 4.277, 19.283], [5.368, 3.11, 14.74], [0.389, 7.086, 22.485], [6.393, 6.676, 16.632], [4.136, 8.171, 18.826], [9.14, 0.678, 22.909], [0.439, 10.1, 17.246], [7.393, 5.61, 21.101], [2.138, 4.497, 21.392], [3.893, 3.086, 20.906], [2.402, 6.648, 14.956], [9.076, 0.414, 16.503], [7.281, 1.662, 16.34], [9.366, 5.685, 16.606], [0.354, 3.862, 16.999], [9.217, 3.709, 15.02], [2.901, 8.939, 15.547], [10.15, 4.638, 15.801], [6.955, 4.174, 17.162], [6.68, 5.545, 14.441], [5.794, 6.471, 15.238], [5.803, 9.54, 19.242]]}, "structure_after_r2SCAN": {"cell_angstrom": [10.5, 10.5, 28.0], "elements": "O O O O O Si Si O Si Si Si Si O O O O O O Si O O O Si O Si Si O Si Si O O O O O O Si O O O O Si O O O O Si Si Si O O O Si Si Si O O O O O O O Si O O O Si O O Si Si O O Hf Hf O Hf Hf O Hf O O O O O Hf O O O O Hf O O Hf Hf Hf Hf Hf O Hf O O Hf Hf O O O O O O O O Hf O O Hf O Hf O O O O O Hf O O Hf O O O O O Hf O O O O Hf O Hf O O O Hf O Yb Yb O O O O O P O O P O", "tags": "111000101010110100111100010011000101110011101011010100111101110001110000212121122211121111122121111122212111222222222221211111122122211121121222111111111111", "positions_angstrom": [[7.631, 0.732, 9.854], [1.31, 7.85, 9.594], [9.914, 8.919, 12.656], [3.056, 2.138, 5.204], [9.836, 2.84, 7.497], [6.588, 8.017, 8.454], [9.329, 8.069, 11.386], [6.633, 6.939, 7.249], [2.828, 8.247, 9.272], [5.746, 5.693, 6.761], [5.79, 3.754, 11.151], [9.728, 3.36, 5.942], [0.305, 0.89, 12.07], [3.854, 1.732, 12.957], [7.892, 8.933, 8.299], [2.74, 0.487, 11.022], [4.562, 0.267, 6.371], [6.863, 2.815, 7.437], [6.552, 6.746, 11.325], [1.863, 2.945, 11.212], [6.735, 2.607, 11.886], [6.334, 7.276, 9.827], [1.737, 2.535, 6.038], [1.404, 1.349, 7.114], [3.181, 6.99, 6.617], [0.824, 6.329, 9.904], [0.522, 5.616, 8.446], [4.098, 9.515, 7.238], [9.647, 10.546, 12.855], [4.059, 9.572, 12.941], [2.936, 9.624, 8.39], [5.341, 8.984, 8.127], [10.031, 4.957, 6.068], [9.695, 0.435, 14.393], [1.696, 6.51, 6.216], [1.384, 1.426, 10.995], [3.57, 8.286, 10.709], [2.91, 7.349, 13.322], [3.284, 7.019, 8.252], [5.412, 4.876, 8.123], [4.045, 0.461, 12.008], [0.617, 1.48, 9.581], [6.666, 5.118, 11.271], [1.871, 3.975, 6.806], [4.252, 4.202, 11.433], [6.883, 3.196, 5.842], [4.576, 9.576, 14.974], [2.626, 4.287, 11.667], [3.531, 8.483, 6.115], [2.579, 4.304, 13.299], [0.426, 2.668, 5.082], [3.894, 8.005, 12.281], [5.512, 3.273, 8.237], [0.095, 1.511, 8.069], [10.041, 6.688, 10.849], [7.871, 7.51, 11.845], [1.921, 5.483, 10.794], [3.502, 7.029, 17.456], [6.562, 4.777, 5.712], [5.519, 0.394, 11.331], [9.358, 9.256, 10.261], [8.593, 10.122, 9.12], [9.449, 0.382, 7.972], [4.343, 6.039, 6.037], [8.344, 2.953, 5.234], [7.016, 1.054, 11.343], [5.612, 2.916, 9.768], [5.279, 7.167, 12.214], [0.892, 5.282, 6.908], [4.426, 1.811, 5.995], [4.299, 2.592, 7.418], [5.72, 2.302, 5.147], [7.348, 2.257, 22.064], [0.444, 3.199, 18.456], [2.095, 1.114, 22.484], [0.261, 9.11, 18.356], [3.848, 2.264, 22.064], [5.176, 0.58, 14.987], [3.609, 3.016, 14.348], [2.092, 6.367, 22.492], [0.345, 3.517, 20.485], [9.095, 8.807, 22.433], [5.559, 4.582, 18.944], [2.247, 2.006, 15.39], [4.043, 2.931, 18.404], [5.6, 1.114, 22.487], [3.991, 4.146, 16.917], [5.693, 7.369, 18.771], [1.527, 4.927, 18.814], [7.496, 3.435, 18.312], [7.562, 9.963, 16.827], [0.343, 6.043, 20.677], [3.843, 7.517, 22.062], [2.3, 0.573, 16.61], [9.096, 10.175, 20.955], [5.174, 5.86, 17.414], [7.386, 8.585, 18.337], [5.984, 2.152, 18.391], [7.22, 4.007, 14.992], [9.02, 9.991, 18.91], [9.093, 6.365, 22.494], [0.345, 2.26, 22.065], [5.597, 10.178, 20.959], [9.181, 2.311, 18.016], [5.595, 6.37, 22.491], [2.246, 9.699, 18.707], [4.73, 6.341, 15.346], [9.183, 7.559, 18.477], [7.348, 0.792, 20.666], [5.595, 3.556, 22.439], [9.096, 3.552, 22.447], [2.094, 10.181, 20.955], [2.092, 8.808, 22.427], [0.344, 8.769, 20.474], [7.346, 7.514, 22.064], [0.344, 0.796, 20.669], [9.095, 4.924, 20.972], [7.355, 3.515, 20.486], [5.592, 8.81, 22.433], [5.736, 8.416, 14.45], [3.846, 8.769, 20.475], [0.894, 5.728, 14.802], [-0.079, 6.09, 17.944], [0.978, 7.62, 17.207], [2.041, 2.127, 18.285], [5.944, 0.69, 16.901], [4.912, 9.313, 16.642], [7.35, 8.764, 20.477], [3.844, 6.042, 20.678], [4.037, 1.159, 17.396], [3.849, 0.795, 20.671], [5.595, 4.93, 20.969], [2.097, 3.555, 22.439], [8.119, 0.419, 12.343], [9.135, 4.734, 18.884], [5.495, 3.617, 14.348], [0.344, 7.516, 22.061], [6.66, 7.275, 16.516], [4.114, 8.645, 18.398], [9.094, 1.109, 22.485], [0.413, 10.551, 16.987], [7.347, 6.041, 20.678], [2.092, 4.928, 20.968], [3.847, 3.517, 20.482], [2.496, 7.092, 15.337], [9.066, 0.866, 16.261], [7.317, 2.206, 16.075], [9.367, 6.024, 16.201], [0.314, 4.195, 16.65], [9.323, 4.115, 14.583], [2.931, 9.426, 15.332], [10.228, 5.01, 15.42], [6.909, 4.667, 16.815], [6.996, 6.09, 14.344], [6.095, 7.046, 15.093], [5.759, 9.963, 18.838]]}, "run_times": ["melt and quench of 2 cells with the learned potential PET-MAD, 64 runs (156 atoms): 1,892 to 5,159 s each on 4 vCPUs (AMD EPYC, Intel Xeon).", "r²SCAN relaxation in VASP, 128 runs (156 atoms): 728 to 9,802 s each on 16 vCPUs (AMD EPYC, Intel Xeon).", "HSE06 single point in VASP, 4 runs (156 atoms): 1,035 to 1,265 s each on 16 vCPUs (AMD EPYC, Intel Xeon)."]}